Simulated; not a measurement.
{"title": "GeCl₂ leaving (*Ge)₂(*GeCl)GeCl, with its neighbour's Cl, on Ge(100)-(2×1), with one Cl on each dimer atom", "sort": "elimination of a divalent product", "process": "chemical etching, by neutral molecules or atoms in a vacuum, with no ions, light or solvent", "equation": "(*Ge)₂(*GeCl)GeCl → the surface without it + GeCl₂(g)", "notation": "A star marks an atom that is bound to the rest of the solid, a dot a dangling bond, and (g) one molecule or atom in the gas.", "surface": "Ge(100)-(2×1), with one Cl on each dimer atom.", "series": [{"series": "A surface atom takes its neighbour's end group and leaves with two (the atom's end groups: Cl; the atom's bonds to the solid: 3; the group that moves: Cl)", "what_changes": "the surface and its site", "here": "Ge(100)-(2×1), with one Cl on each dimer atom; site 1; (*Ge)₂(*GeCl)GeCl"}, {"series": "A surface atom takes its neighbour's end group and leaves with two (the surface: Ge(100)-(2×1), with one X on each dimer atom; the site: 1; the atom's end groups: X; the atom's bonds to the solid: 3; the group that moves: X)", "what_changes": "the halogen X", "here": "Cl"}], "method": {"slab": "The slab was cut from the bulk crystal, with 7 atomic layers and an H-capped back. The lowest 2 layers and their H are held. For this record DFT relaxed all but the 32 held atoms of the slab's 80 (Ge₅₆H₁₆Cl₈), in a periodic cell of 11.31 by 11.31 Å at 90° (1.28 nm²) that is 25 Å high.", "dft": "Plane-wave PAW DFT, with a cutoff of 510 eV (around which the plane waves fade out), a 2×2 mesh of k-points shifted from Γ by 0.5 and 0.5 of a step, Gaussian smearing of 0.01 eV and a dipole correction. Each gas is one molecule in a box, at the same cutoff. Structures were converged on r²SCAN+rVV10's own forces, to 0.03 eV/Å unless a doubt says otherwise, by our optimiser, in which a learned potential only chooses the next point. Each energy is then a single point with a search for lower electronic states, magnetic ones included. The values in HSE06-D3(BJ), rev-vdW-DF2 and RPBE are such single points on r²SCAN+rVV10's structures, and not those methods' own minima or saddles. RPBE has no dispersion term, so can put a state that dispersion binds, as it does a large adsorbed molecule, far too high.", "search": "Paths were searched with the potential PET-MAD (PET-MAD-S 1.6, learned from r²SCAN without spin), with D3(BJ) added. From 3 choices of reacting atoms it relaxed 112 poses with the bonds half made, tried to climb from 15 of them to saddles, and drove the bonds from 10 other starts, and found 15 paths, repeats included. The choices were of these sorts: directly; with the two other neighbours drawn together; with the giver drawn towards the vacancy. 5 of the lowest paths were then tried in DFT. The record gives the lowest, preferring those without side reactions. Each saddle has a negative curvature in DFT, and was followed down on both sides. A lower path, or another reaction altogether, may exist. Beside those counts, a second search from 35 new starts, with another learned potential, offered DFT no further path. The lowest product was also sought by a second search, from new starts.", "zero_point_terms": "They are harmonic, from the vibrations of 14 atoms at and around the reacting bonds, with all the others held."}, "known_errors": ["Against seven measured activation energies of eliminations from silanes, halodisilanes and germanes in the gas, r²SCAN+rVV10 with zero-point terms was off by 0.18 eV on average (8%), and missed our mark on the changes between like reactions (0.28 eV off, or about 100% of their mean size). On those molecules ωB97M-V (7%) and CCSD(T) (5%) met our marks. Taking SiF₂, SiCl₂, GeCl₂ or GeBr₂ out of a whole dimer on a perfect (100) terrace needed about twice the energy that their measured desorption temperatures imply (2.1 eV or 93% more, for an assumed prefactor of 10¹⁴ per second), which missed our mark, so a real face probably loses them by another route.", "In a random 44 steps with a whole barrier, a harder search from another seed moved that by a mean 0.04 eV (3%), and lowered no highest saddle by over 0.05 eV, but in two it found only a barrier 0.3 or 0.5 eV (5 or 48%) higher. Of eight with a partial or stray path, it lowered one by 1.05 eV (75% of those barriers' mean). Of 11 with no barrier, it gave a saddle in one. ", "Energies are electronic ones, extrapolated to no smearing, with no zero-point, thermal or entropy terms and no spin–orbit coupling. They hold for this slab and coverage, and the slab's size wasn't varied for this case."], "doubts": ["This takes an atom from a perfect terrace, and leaves its neighbour stranded beside the vacancy. On a real face that neighbour can move away, and atoms at steps and defects can leave first, which weren't calculated.", "Some of these results are doubtful; see the notes after them."], "reacting_bonds": {"mechanism_searched": "The reacting Ge atom takes Cl from a neighbour to which it's bonded, and parts from all three of its neighbours.", "site_and_mechanism": "directly", "bonds_to_form": ["Ge49–Cl76"], "bonds_to_break": ["Ge52–Cl76", "Ge49–Ge41", "Ge49–Ge42", "Ge49–Ge52"]}, "outcome": "Two saddles were found on the path. After that the new bonds are made, but what leaves had to be dragged off, and fell back when it was let go, so the path's end is no minimum. The path's end lies 0.86 eV above saddle 2, so the whole step needs more than its barrier. The step's largest rise is from the surface before the step to the products apart.", "values": [{"quantity": "barrier, for a part of the step", "definition": "The energy of saddle 2 less that of the surface before the step. It's the path's largest rise from a minimum to a later saddle.", "eV": {"r²SCAN+rVV10": 2.67, "HSE06-D3(BJ)": 2.86, "rev-vdW-DF2": 1.76, "RPBE": 1.91}, "agreement": "The slab's 3 methods with dispersion span 1.10 eV, or 41% of r²SCAN+rVV10's value.", "zero_point_term_to_add_eV": {"r²SCAN+rVV10": -0.06}}, {"quantity": "largest rise", "definition": "Each method's own largest rise from one state to a later one, between the reactants and the products, among the states that it calculated. In r²SCAN+rVV10 it's from the surface before the step to the products apart.", "eV": {"r²SCAN+rVV10": 3.69, "HSE06-D3(BJ)": 3.9, "rev-vdW-DF2": 2.65, "RPBE": 1.91}, "agreement": "The slab's 3 methods with dispersion span 1.25 eV, or 34% of r²SCAN+rVV10's value.", "zero_point_term_to_add_eV": {"r²SCAN+rVV10": -0.08}}, {"quantity": "reaction energy", "definition": "The energy of the products apart less that of the surface before the step. It's negative where the step releases energy. The surface after is the lowest of 3 relaxed forms.", "eV": {"r²SCAN+rVV10": 3.69, "HSE06-D3(BJ)": 3.9, "rev-vdW-DF2": 2.65, "RPBE": 1.8}, "agreement": "The slab's 3 methods with dispersion agree on the sign, and span 1.25 eV, or 34% of r²SCAN+rVV10's value. RPBE, without dispersion, has the same sign as r²SCAN+rVV10.", "zero_point_term_to_add_eV": {"r²SCAN+rVV10": -0.08}}], "notes": ["Where two minima follow each other on the path, the saddle between them wasn't located. They can differ in conformation or in bonding.", "A separate search over sites and conformers found no product of this equation alone that lies more than 0.05 eV below this path's.", "No rate is given, since the barrier or the vibrations that were calculated don't support one."], "states": {"about": "All of these are r²SCAN+rVV10's, unless a key names another method. An atom's number is its place in the cell, and a bonded neighbour is any atom within about 1.3 times the sum of the covalent radii, which at a saddle can be a mere contact. Energies count from the surface before the step, with any arriving gas far away. An imaginary wavenumber is from DFT's curvature along a direction that the optimiser's model gave, so its size is a lower limit. Bader's charges are left out where their basins were doubtful, and on a slab with covalent bonds between like atoms, where their signs can mislead. Löwdin's are on another scale, and are too positive by the electrons that their orbitals miss, as their mean shows. A slab's gap and edges are those of the whole thin slab at its k-points, surface states and underside included, so they aren't the material's own. Those points omit Γ, so they can overstate even the slab's gap, and serve only to compare states. Where a molecule has no bound empty level, its LUMO is a state of its box. The dipole is the whole cell's, and is positive where its positive end is on top.", "in_order": [{"state": "the surface before the step", "is": "a minimum", "energy_eV": 0.0, "lengths_Å": {"Ge49–Cl76": 3.83, "Ge52–Cl76": 2.15, "Ge49–Ge41": 2.45, "Ge49–Ge42": 2.45, "Ge49–Ge52": 2.52}, "bonded_neighbours_Å": {"Ge41": "Ge49 2.45, Ge56 2.45, Ge36 2.46, Ge33 2.47", "Ge42": "Ge49 2.45, Ge50 2.45, Ge37 2.46, Ge34 2.47", "Ge49": "Cl73 2.15, Ge41 2.45, Ge42 2.45, Ge52 2.52", "Ge52": "Cl76 2.15, Ge44 2.45, Ge45 2.45, Ge49 2.52", "Cl76": "Ge52 2.15"}, "loewdin_charges_e": {"Ge41": -0.01, "Ge42": -0.01, "Ge49": 0.32, "Ge52": 0.32, "Cl76": -0.19, "mean of all atoms": 0.03}, "gap_eV": {"r²SCAN+rVV10": 1.32, "HSE06-D3(BJ)": 1.74}, "band_edges_from_the_vacuum_eV": {"r²SCAN+rVV10": {"highest_filled": -6.41, "lowest_empty": -5.09}, "HSE06-D3(BJ)": {"highest_filled": -6.68, "lowest_empty": -4.93}}, "dipole_e_Å": -1.13}, {"state": "the path's start", "is": "a minimum", "energy_eV": 0.0, "lengths_Å": {"Ge49–Cl76": 3.84, "Ge52–Cl76": 2.15, "Ge49–Ge41": 2.45, "Ge49–Ge42": 2.45, "Ge49–Ge52": 2.52}}, {"state": "saddle 1", "is": "a saddle", "energy_eV": 2.33, "lengths_Å": {"Ge49–Cl76": 2.97, "Ge52–Cl76": 2.24, "Ge49–Ge41": 4.15, "Ge49–Ge42": 3.45, "Ge49–Ge52": 2.5}, "angles_deg": {"Ge52–Cl76–Ge49": 55, "Ge41–Ge49–Cl76": 110, "Ge42–Ge49–Cl76": 125, "Ge52–Ge49–Cl76": 47}, "imaginary_wavenumber_per_cm": 73, "bonded_neighbours_Å": {"Ge41": "Ge36 2.47, Ge33 2.49, Ge56 2.57", "Ge42": "Ge37 2.48, Ge34 2.50, Ge50 2.58", "Ge49": "Cl73 2.18, Ge52 2.50", "Ge52": "Cl76 2.24, Ge45 2.43, Ge44 2.44, Ge49 2.50", "Cl76": "Ge52 2.24"}, "loewdin_charges_e": {"Ge41": 0.05, "Ge42": -0.04, "Ge49": 0.42, "Ge52": 0.22, "Cl76": -0.21, "mean of all atoms": 0.03}, "gap_eV": {"r²SCAN+rVV10": 0.31, "HSE06-D3(BJ)": 0.59}, "dipole_e_Å": -1.04}, {"state": "intermediate 1", "is": "a minimum", "energy_eV": 2.23, "lengths_Å": {"Ge49–Cl76": 2.55, "Ge52–Cl76": 2.32, "Ge49–Ge41": 4.76, "Ge49–Ge42": 4.34, "Ge49–Ge52": 2.54}}, {"state": "saddle 2", "is": "a saddle", "energy_eV": 2.67, "lengths_Å": {"Ge49–Cl76": 2.46, "Ge52–Cl76": 2.41, "Ge49–Ge41": 6.77, "Ge49–Ge42": 6.17, "Ge49–Ge52": 2.78}, "angles_deg": {"Ge52–Cl76–Ge49": 70, "Ge41–Ge49–Cl76": 65, "Ge42–Ge49–Cl76": 88, "Ge52–Ge49–Cl76": 54}, "imaginary_wavenumber_per_cm": 28, "bonded_neighbours_Å": {"Ge41": "Ge36 2.46, Ge33 2.48, Ge56 2.58", "Ge42": "Ge37 2.47, Ge34 2.49, Ge50 2.57", "Ge49": "Cl73 2.16, Cl76 2.46", "Ge52": "Cl76 2.41, Ge44 2.51, Ge45 2.52", "Cl76": "Ge52 2.41, Ge49 2.46"}, "loewdin_charges_e": {"Ge41": 0.02, "Ge42": 0.01, "Ge49": 0.53, "Ge52": 0.12, "Cl76": -0.15, "mean of all atoms": 0.03}, "gap_eV": {"r²SCAN+rVV10": 0.37, "HSE06-D3(BJ)": 0.65}, "dipole_e_Å": -0.97}, {"state": "intermediate 2", "is": "a minimum", "energy_eV": 2.18, "lengths_Å": {"Ge49–Cl76": 2.49, "Ge52–Cl76": 2.37, "Ge49–Ge41": 5.9, "Ge49–Ge42": 6.87, "Ge49–Ge52": 3.96}, "other_bonds_since_the_reactants": "Ge49–Cl79 formed"}, {"state": "the path's end", "is": "no minimum, but the point to which the atoms were dragged", "energy_eV": 3.53, "lengths_Å": {"Ge49–Cl76": 2.19, "Ge52–Cl76": 5.16, "Ge49–Ge41": 8.06, "Ge49–Ge42": 8.59, "Ge49–Ge52": 5.93}}, {"state": "the surface after the step", "is": "a minimum", "bonded_neighbours_Å": {"Ge41": "Ge36 2.47, Ge33 2.49, Ge56 2.57", "Ge42": "Ge37 2.47, Ge34 2.49, Ge50 2.57", "Ge52": "Ge45 2.47, Ge44 2.47"}, "loewdin_charges_e": {"Ge41": 0.01, "Ge42": 0.02, "Ge52": 0.2, "mean of all atoms": 0.03}, "gap_eV": {"r²SCAN+rVV10": 0.38, "HSE06-D3(BJ)": 0.66}, "band_edges_from_the_vacuum_eV": {"r²SCAN+rVV10": {"highest_filled": -6.31, "lowest_empty": -5.94}, "HSE06-D3(BJ)": {"highest_filled": -6.54, "lowest_empty": -5.87}}, "dipole_e_Å": -1.02}, {"state": "the leaving gas", "is": "a molecule of GeCl₂", "lengths_Å": {"Ge49–Cl76": 2.18}, "bonded_neighbours_Å": {"Ge49": "Cl73 2.18, Cl76 2.18", "Cl76": "Ge49 2.18"}, "loewdin_charges_e": {"Ge49": 0.61, "Cl76": -0.23, "mean of all atoms": 0.05}, "homo_lumo_gap_eV": {"r²SCAN+rVV10": 3.62, "HSE06-D3(BJ)": 4.37}}]}, "structures": {"about": "Positions in Å of the reacting groups and the atoms that hold them, with the vacuum along +z. The minima and saddles are r²SCAN+rVV10's. The slab is periodic in its plane, so two bonded atoms may be printed a cell apart.", "the path's start": "Ge33 2.83 5.66 12.69; Ge34 5.66 8.48 12.70; Ge36 5.66 2.83 12.47; Ge37 8.48 5.66 12.47; Ge41 4.31 4.18 14.01; Ge42 7.14 7.01 14.01; Ge44 7.01 1.48 14.01; Ge45 9.84 4.30 14.01; Ge49 6.18 5.14 15.26; Ge50 9.01 7.96 15.26; Ge52 7.96 3.35 15.26; Ge56 3.35 2.31 15.26; Cl73 5.66 5.65 17.28; Cl76 8.49 2.83 17.28", "saddle 1": "Ge33 2.85 5.68 12.69; Ge34 5.66 8.45 12.72; Ge36 5.70 2.89 12.51; Ge37 8.42 5.62 12.51; Ge41 4.54 4.44 14.04; Ge42 6.83 6.71 14.08; Ge44 7.03 1.47 14.01; Ge45 9.86 4.24 13.96; Ge49 7.41 4.93 16.99; Ge50 8.85 7.83 15.22; Ge52 8.12 3.23 15.30; Ge56 3.44 2.46 15.26; Cl73 5.59 3.95 17.69; Cl76 9.08 2.48 17.18", "saddle 2": "Ge33 2.85 5.67 12.68; Ge34 5.66 8.45 12.68; Ge36 5.66 2.93 12.45; Ge37 8.43 5.56 12.53; Ge41 4.59 4.50 14.01; Ge42 6.83 6.70 14.02; Ge44 7.00 1.56 13.96; Ge45 9.78 4.12 14.04; Ge49 10.15 2.85 17.50; Ge50 8.82 7.79 15.22; Ge52 8.11 3.08 15.62; Ge56 3.50 2.50 15.22; Cl73 9.17 2.67 19.42; Cl76 9.07 0.98 16.31", "the surface after the step": "Ge33 2.85 5.69 12.71; Ge34 5.63 8.46 12.71; Ge36 5.71 2.90 12.49; Ge37 8.41 5.60 12.49; Ge41 4.60 4.49 14.02; Ge42 6.83 6.71 14.02; Ge44 7.14 1.55 14.02; Ge45 9.77 4.18 14.02; Ge50 8.83 7.79 15.23; Ge52 7.82 3.49 15.39; Ge56 3.52 2.49 15.24"}, "notes_on_the_results": {"doubts": ["Another proposed path, which might be lower, came to nothing in DFT. What was to leave only moved into another bond."]}, "run_times": ["search for the step's paths with the learned potential PET-MAD and D3(BJ) (80 atoms): 1,937 s on 16 vCPUs (AMD EPYC).", "starts for a second search with the learned potential PET-MAD and D3(BJ) (80 atoms): 303 s on 8 vCPUs (AMD EPYC).", "searches for saddles and their ends with a learned potential, and not DFT (80 atoms): 107 s on one shared H100.", "r²SCAN+rVV10 relaxation, with the learned potential PET-MAD choosing the steps, 6 runs (77 to 80 atoms): 46 to 144 s each on 16 vCPUs (AMD EPYC).", "r²SCAN+rVV10 single point, with a search for lower electronic states, 13 runs (77 to 80 atoms): 91 to 395 s each on 16 vCPUs (AMD EPYC, Intel Xeon).", "r²SCAN+rVV10 search for saddles and their ends in the DFT code, with the learned potential PET-MAD choosing the steps (80 atoms): 17,886 s on 16 vCPUs (AMD EPYC).", "search for the lowest product with the learned potential PET-MAD and D3(BJ) (80 atoms): 144 s on 16 vCPUs (AMD EPYC).", "first guesses at the step's saddles with the learned potential PET-MAD and D3(BJ) (80 atoms): 241 s on 16 vCPUs (AMD EPYC).", "relaxations with a learned potential, and not DFT (77 atoms): 4 s on one shared H100.", "checks of the proposed structures with the learned potential PET-MAD and D3(BJ) (80 atoms): 22 s on 8 vCPUs (Intel Xeon).", "r²SCAN+rVV10 relaxation of a molecule in the DFT code, with the learned potential PET-MAD choosing the steps (3 atoms): 26 s on 8 vCPUs (AMD EPYC).", "r²SCAN+rVV10 single point of a molecule in the DFT code, with a search for lower electronic states (3 atoms): 23 s on 8 vCPUs (AMD EPYC).", "rev-vdW-DF2 single point of a molecule in the DFT code, with a search for lower electronic states (3 atoms): 22 s on 8 vCPUs (AMD EPYC).", "RPBE single point of a molecule in the DFT code, with a search for lower electronic states (3 atoms): 12 s on 8 vCPUs (AMD EPYC).", "HSE06-D3(BJ) single point of a molecule in the DFT code, with a search for lower electronic states (3 atoms): 24 s on 8 vCPUs (AMD EPYC).", "rev-vdW-DF2 single point, with a search for lower electronic states (80 atoms): 104 s on 16 vCPUs (AMD EPYC).", "RPBE single point, with a search for lower electronic states (80 atoms): 53 s on 16 vCPUs (AMD EPYC).", "HSE06-D3(BJ) single point, with a search for lower electronic states (80 atoms): 23 s on one H200.", "rev-vdW-DF2 single points on 3 structures in the DFT code, with a search for lower electronic states (80 atoms): 416 s on 16 vCPUs (AMD EPYC).", "RPBE single points on 3 structures in the DFT code, with a search for lower electronic states (80 atoms): 399 s on 16 vCPUs (AMD EPYC).", "HSE06-D3(BJ) single points on 3 structures in the DFT code, with a search for lower electronic states (80 atoms): 76 s on one H100.", "r²SCAN+rVV10 force constants by finite differences in the DFT code, 4 runs (77 to 80 atoms): 1,075 to 1,450 s each on 16 vCPUs (AMD EPYC).", "r²SCAN+rVV10 force constants by finite differences in the DFT code (3 atoms): 59 s on 8 vCPUs (AMD EPYC)."]}